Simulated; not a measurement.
{"material": "amorphous Ta₂O₅", "defect": "Yb in place of Ta", "method": "These results are calculated by density functional theory, in the hybrid HSE06 unless a key names another functional. The film is modelled by 6 periodic cells, with no surface, which were chosen from 8 for a low energy and a wide gap. First the learned potential PET-MAD-S 1.6 quenched them from the melt at about 70 K/ps, with springs to keep hot anions from pairing. r²SCAN then aged each by keeping whichever of over 100 local disturbances lowered it, and r²SCAN+rVV10 relaxed it to zero stress. Plain r²SCAN then relaxed its atoms once more. Each site is a random Ta atom of a cell. The film only relaxes about the defect, and isn't melted or annealed with it, so an impurity that was there during growth may be bonded otherwise. Our plane-wave PAW DFT code relaxed each charge at fixed volume and spin, first in r²SCAN (500 eV) from distorted starts and from the neighbouring charges' structures, and then in HSE06 (450 eV) from the best of those, at Γ. Spin–orbit coupling and zero-point motion are left out. Charged cells have Kumagai and Oba's correction, and vertical levels that of Gake et al., both in our own code, with the film's dielectric constants from perturbation theory in r²SCAN, at Γ in one to three of its cells.", "known_error": "In our tests, mostly on vacancies, H and main-group guests in oxides and nitrides, a site's thermodynamic level in HSE06 moved by 0.05 eV in VASP at the same structures (root mean square), by 0.2 in a cell four times as large, and by 0.2 with 60% more starts, which moved a mean of six sites by 0.1. Most hardly moved, and a few by 1 eV or more. Those starts moved HSE06's vertical levels by 0.4 eV, and formation energies in both HSE06 and r²SCAN by 0.2, apart from two sites in Si₃N₄. Where we compared them, HSE06's gaps of such cells lay from about 1.5 eV under measured ones (SiO₂ and AlN) to about 1 over (Nb₂O₅), so whether a level near an edge is in a real film's gap isn't settled.", "check_against_measurements": "In HSE06, eleven vertical levels in amorphous oxides were 0.9 eV from measured absorption, photoemission and detrapping energies (root mean square), which misses our bar of 0.6, though an absorption also has the attraction that these leave out. The error in a change was 1.2 eV, against 2.1 for predicting none. HSE06's thermodynamic levels in two silicate glasses failed against redox potentials in melts: under 80% of pairs were in order, and changes were worse than predicting none. A melt compensates each charge and these cells don't, and the errors follow the defect's charge, by about 1 eV for each unit.", "warnings": ["Where a relaxed state has an unpaired hole on the film's anions, its spin was only tried parallel to the 4f shell's."], "definitions": "A level is the Fermi level at which two relaxed charges are equal in energy, whatever barrier lies between them. A vertical level keeps the atoms of its first charge, and has no attraction between electron and hole. Each method's edges are its own highest filled and lowest empty levels of the same cell with nothing added. They can be tail states, and they and the film's own traps can lie on the miscoordinated atoms that a fast quench leaves. U is the level at which a charge gains an electron less that at which it loses one. It is given only at sites where every carrier is on or beside the defect, and the spin on the Yb changes in both steps with no bond between anions made or broken, so its mean needn't be the difference of the mean levels. A carrier counts as spread if under about half of it lies in a sphere of 15 atoms' volume. So small a cell can't hold a shallow, hydrogen-like state. A state with no unpaired electron is spin-restricted. Each method has its own state of each charge, which is the lowest that it found, except that one with a spread carrier has to be 0.7 eV lower to count, and one with a carrier trapped elsewhere 0.5 eV. Charges that weren't tried can be lower, as the film itself can trap further carriers. A bond is any contact within 0.45 Å of the covalent radii's sum that no third atom bridges at over 80°. Formation energies have the Fermi level at the method's own valence edge, and exchange atoms with fcc Yb and bcc Ta. They leave out what the glass itself gained, where undoing the defect shows a gain. If the Yb held all the change, its formal valence would be the charge plus 5. An atom's spin or share is that in its Voronoi cell.", "charges_tried": ["0", "−1", "−2", "−3"], "site": "3 of 6", "place_angstrom": [3.69, 8.22, 8.07], "bonds_of_the_Ta_that_was_there_in_r2scan": "O at 1.83, O at 1.89, O at 1.93, O at 2.00, O at 2.04, O at 2.57 Å", "the_host_cells_atoms_by_number_of_bonds_in_r2scan": {"O": {"2": 53, "3": 22}, "Ta": {"5": 11, "6": 16, "7": 3}}, "structure_before_relaxing_made_from_the_r2scan_host": {"lattice_angstrom": [[11.624, -0.407, 0.183], [-0.397, 11.579, -0.076], [0.184, -0.077, 10.814]], "positions_angstrom": {"O1": [2.91, 5.74, 5.23], "O2": [9.47, 3.87, 9.41], "O3": [9.46, 6.57, 5.04], "O4": [4.05, 11.35, 11.11], "O5": [1.87, 8.79, 4.01], "O6": [4.8, 4.68, 3.79], "O7": [8.58, 9.22, 6.25], "O8": [9.9, 10.97, 2.96], "O9": [0.18, 5.49, 5.6], "O10": [2.19, 9.93, 1.69], "O11": [-0.23, 8.32, 6.18], "O12": [9.39, 3.57, 1.46], "O13": [-0.16, 4.14, 3.32], "O14": [2.23, 11.22, 5.72], "O15": [3.24, 1.93, 1.43], "O16": [4.48, 6.99, 6.96], "O17": [4.44, 8.81, 9.88], "O18": [5.48, 8.97, 5.09], "O19": [1.56, 3.87, 1.14], "O20": [4.92, 6.21, 9.63], "O21": [5.24, 0.93, 8.6], "O22": [9.74, 9.31, 0.92], "O23": [8.48, 1.84, 3.33], "O24": [10.16, 2.31, 7.24], "O25": [7.59, 8.34, 3.46], "O26": [4.18, 1.59, 3.75], "O27": [10.09, -0.37, 7.92], "O28": [4.41, 3.44, 9.27], "O29": [1.49, 6.33, 2.96], "O30": [11.2, 1.51, 1.53], "O31": [-0.09, 6.08, 8.19], "O32": [5.13, 4.33, 6.66], "O33": [-0.27, 8.4, 2.58], "O34": [5.94, 2.55, 2.35], "O35": [7.23, 10.84, 2.43], "O36": [6.73, 3.68, 8.77], "O37": [1.76, 13.21, -1.05], "O38": [2.32, 7.27, 9.05], "O39": [6.88, 7.98, 7.79], "O40": [6.9, 8.16, 10.64], "O41": [7.65, 4.67, 3.51], "O42": [7.25, 4.02, 0.59], "O43": [9.58, 0.05, 10.85], "O44": [4.47, 10.83, 3.06], "O45": [11.07, 4.9, 0.4], "O46": [9.02, 6.4, 2.07], "O47": [0.69, 7.58, 11.17], "O48": [9.08, 4.74, 6.98], "O49": [2.39, 8.75, 6.8], "O50": [6.99, 10.84, 4.9], "O51": [8.37, 1.56, 9.04], "O52": [4.29, 4.05, 0.85], "O53": [3.9, 2.04, 6.41], "O54": [9.53, 7.35, 7.84], "O55": [-0.35, 10.74, 5.89], "O56": [5.95, 5.96, 11.87], "O57": [0.88, 0.93, 7.91], "O58": [3.18, -1.08, 8.9], "O59": [7.08, 11.04, 7.51], "O60": [3.07, 7.34, 1.13], "O61": [5.25, 8.53, 2.11], "O62": [0.72, -0.31, 0.19], "O63": [7.61, 5.75, 9.79], "O64": [0.04, 9.92, 8.49], "O65": [0.96, 2.04, 5.49], "O66": [4.92, 9.73, 7.63], "O67": [6.52, 6.42, 5.03], "O68": [2.02, 0.41, 3.39], "O69": [6.92, -0.78, 10.13], "O70": [1.96, 4.55, 9.61], "O71": [7.03, 2.34, 6.74], "O72": [9.84, 0.5, 5.37], "O73": [8.9, 9.35, 9.11], "O74": [9.72, 6.78, 10.38], "O75": [2.49, 3.43, 3.85], "Ta76": [10.29, 7.63, 1.27], "Ta77": [10.3, 11.22, 1.13], "Ta78": [0.98, 6.12, 9.67], "Ta79": [8.75, 0.09, 3.91], "Ta80": [5.81, 4.73, 10.26], "Ta81": [4.82, 5.68, 5.52], "Ta82": [10.14, 9.24, 7.38], "Ta83": [10.43, 6.03, 6.7], "Ta84": [1.26, 9.54, 5.57], "Ta85": [11.37, 3.35, 1.74], "Ta86": [1.44, 5.05, 4.26], "Ta87": [9.15, 4.9, 10.83], "Ta88": [5.32, 2.56, 7.62], "Ta89": [5.12, -0.74, 9.55], "Ta90": [1.64, 8.18, 2.1], "Ta91": [2.95, 3.08, 10.59], "Ta92": [7.98, 7.63, 9.27], "Ta93": [4.91, 7.6, 0.51], "Ta94": [6.03, 9.7, 3.36], "Ta95": [8.53, -0.27, 9.2], "Ta96": [7.65, 3.27, 2.39], "Ta97": [1.54, -0.26, 9.19], "Ta98": [6.67, 9.5, 6.53], "Ta99": [4.18, 3.25, 2.73], "Ta100": [2.67, 1.37, 5.02], "Ta101": [3.47, 0.06, 2.2], "Ta102": [11.16, 0.83, 6.7], "Ta103": [8.04, 6.6, 3.88], "Ta104": [8.47, 3.08, 7.84], "Yb105": [3.69, 8.22, 8.07]}}, "gap_in_hse06_ev": 4.79, "gap_in_r2scan_ev": 3.71, "levels": [{"charges": "0/−1", "above_valence_edge_in_hse06_ev": 1.7, "below_conduction_edge_in_hse06_ev": 3.09, "above_valence_edge_in_r2scan_ev": 0.74, "notes_on_hse06": ["Here the spin changes on the atoms beside the Yb, and hardly on the Yb itself."]}, {"charges": "−1/−2", "above_valence_edge_in_hse06_ev": 1.27, "below_conduction_edge_in_hse06_ev": 3.52, "above_valence_edge_in_r2scan_ev": 0.6, "notes_on_hse06": ["Here the spin changes on the atoms beside the Yb, and hardly on the Yb itself."]}, {"charges": "−2/−3", "above_valence_edge_in_hse06_ev": 5.42, "below_conduction_edge_in_hse06_ev": -0.63, "above_valence_edge_in_r2scan_ev": 3.62, "notes_on_hse06": ["Here it lies above the conduction edge, so charge −3 is at best metastable."]}, {"charges": "0/−2", "above_valence_edge_in_hse06_ev": 1.48, "below_conduction_edge_in_hse06_ev": 3.31, "above_valence_edge_in_r2scan_ev": 0.67}], "vertical_levels": [{"from_charge": "0", "to_charge": "−1", "above_valence_edge_in_hse06_ev": 5.4, "below_conduction_edge_in_hse06_ev": -0.61, "notes_on_hse06": ["Here it lies within the conduction band."]}, {"from_charge": "−1", "to_charge": "−2", "above_valence_edge_in_hse06_ev": 3.0, "below_conduction_edge_in_hse06_ev": 1.8}, {"from_charge": "−3", "to_charge": "−2", "above_valence_edge_in_hse06_ev": 4.5, "below_conduction_edge_in_hse06_ev": 0.29}], "states_in_hse06": [{"charge": "0", "unpaired_electrons": 1, "carriers": "on or beside the defect", "lowest_of_the_charges_tried_at_fermi_levels": "below 1.48 eV", "formation_energy_in_r2scan_ev": 3.78, "bonds_of_the_added_Yb": "O at 2.12, O at 2.20, O at 2.22, O at 2.23, O at 2.37, O at 2.48, O at 2.60 Å", "new_bonds_between_anions": ["O1–O16 at 1.46 Å"], "atoms_with_most_spin": [{"atom": "Yb105", "spin": 0.99}], "other_minima": [{"uncorrected_energy_over_this_in_hse06_ev": 0.48, "unpaired_electrons": 1, "carriers": "some trapped elsewhere in the film"}, {"uncorrected_energy_over_this_in_hse06_ev": 0.48, "unpaired_electrons": 1}, {"uncorrected_energy_over_this_in_hse06_ev": 0.76, "unpaired_electrons": 3}], "unpaired_electrons_tried_in_either_method": [1, 3], "starts": {"HSE06": 4, "r²SCAN": 21}, "largest_force_ev_per_angstrom": 0.031, "relaxed_positions_of_atoms_that_moved_over_0.15_angstrom": {"O1": [3.06, 5.37, 5.66], "O6": [4.74, 4.72, 3.47], "O16": [3.74, 6.65, 5.87], "O20": [4.97, 6.24, 9.46], "O22": [10.01, 9.3, 1.05], "O28": [4.35, 3.53, 9.09], "O29": [1.84, 6.27, 3.23], "O32": [5.45, 4.26, 6.46], "O33": [-0.19, 8.0, 2.61], "O38": [2.37, 7.08, 8.97], "O39": [6.67, 7.92, 7.77], "O44": [4.4, 10.69, 3.07], "O52": [4.33, 3.93, 0.69], "O58": [3.18, -0.87, 8.89], "O59": [7.18, 11.16, 7.49], "O66": [5.04, 9.86, 7.68], "O70": [1.83, 4.46, 9.56], "Ta81": [5.09, 5.41, 5.15], "Ta99": [4.11, 3.08, 2.58], "Yb105": [4.08, 7.88, 8.0]}}, {"charge": "−1", "unpaired_electrons": 2, "carriers": "on or beside the defect", "formation_energy_in_r2scan_ev": 4.52, "correction_included_in_hse06_ev": 0.02, "bonds_of_the_added_Yb": "O at 2.13, O at 2.21, O at 2.22, O at 2.22, O at 2.25, O at 2.38, O at 2.72 Å", "atoms_with_most_spin": [{"atom": "Yb105", "spin": 0.99}, {"atom": "O16", "spin": 0.8, "from_the_added_atom_angstrom": 2.2, "bonds": "Ta at 1.95, Yb at 2.25 Å"}, {"atom": "O1", "spin": 0.12, "from_the_added_atom_angstrom": 3.9, "bonds": "Ta at 1.90, Ta at 1.97 Å"}], "other_minima": [{"uncorrected_energy_over_this_in_hse06_ev": 0.57, "unpaired_electrons": 2}], "unpaired_electrons_tried_in_either_method": [2], "starts": {"HSE06": 3, "r²SCAN": 12}, "largest_force_ev_per_angstrom": 0.033, "relaxed_positions_of_atoms_that_moved_over_0.15_angstrom": {"O1": [2.91, 5.32, 5.47], "O6": [4.71, 4.68, 3.52], "O16": [4.26, 7.14, 5.99], "O17": [4.49, 8.9, 10.03], "O20": [4.96, 6.27, 9.5], "O22": [9.93, 9.29, 0.98], "O28": [4.35, 3.54, 9.12], "O29": [1.68, 6.24, 3.11], "O32": [5.31, 4.34, 6.58], "O33": [-0.23, 8.17, 2.63], "O38": [2.32, 7.11, 9.07], "O39": [6.72, 7.96, 7.79], "O52": [4.31, 3.96, 0.71], "O58": [3.19, -0.91, 8.91], "O59": [7.19, 11.18, 7.48], "O66": [5.04, 9.88, 7.69], "O70": [1.82, 4.45, 9.54], "Ta81": [4.87, 5.45, 5.24], "Ta99": [4.11, 3.1, 2.58], "Yb105": [4.02, 7.94, 8.08]}}, {"charge": "−2", "unpaired_electrons": 1, "carriers": "on or beside the defect", "lowest_of_the_charges_tried_at_fermi_levels": "above 1.48 eV", "formation_energy_in_r2scan_ev": 5.12, "correction_included_in_hse06_ev": 0.16, "bonds_of_the_added_Yb": "O at 2.06, O at 2.12, O at 2.18, O at 2.23, O at 2.24, O at 2.49, O at 2.85 Å", "atoms_with_most_spin": [{"atom": "Yb105", "spin": 0.99}], "unpaired_electrons_tried_in_either_method": [1], "starts": {"HSE06": 2, "r²SCAN": 12}, "failed_starts_in_either_method": {"It passed its time limit.": 1}, "largest_force_ev_per_angstrom": 0.018, "relaxed_positions_of_atoms_that_moved_over_0.15_angstrom": {"O1": [2.81, 5.33, 5.4], "O6": [4.62, 4.74, 3.56], "O16": [4.51, 6.98, 6.51], "O17": [4.53, 8.94, 10.09], "O32": [5.26, 4.28, 6.58], "O38": [2.23, 7.11, 9.15], "O59": [7.19, 11.15, 7.49], "O66": [5.05, 9.88, 7.71], "O67": [6.45, 6.35, 4.79], "O70": [1.8, 4.42, 9.54], "O75": [2.43, 3.28, 3.78], "Ta81": [4.77, 5.58, 5.42], "Yb105": [3.86, 8.03, 8.16]}}, {"charge": "−3", "unpaired_electrons": 0, "carriers": "on or beside the defect", "formation_energy_in_r2scan_ev": 8.74, "correction_included_in_hse06_ev": 0.52, "bonds_of_the_added_Yb": "O at 2.18, O at 2.21, O at 2.29, O at 2.35, O at 2.37, O at 2.48, O at 2.82 Å", "unpaired_electrons_tried_in_either_method": [0], "starts": {"HSE06": 1, "r²SCAN": 10}, "largest_force_ev_per_angstrom": 0.039, "relaxed_positions_of_atoms_that_moved_over_0.15_angstrom": {"O1": [2.78, 5.0, 5.53], "O5": [1.97, 8.69, 4.05], "O6": [4.58, 4.71, 3.57], "O16": [4.24, 7.06, 6.05], "O17": [4.55, 8.96, 10.1], "O22": [9.92, 9.24, 1.0], "O29": [1.68, 6.21, 3.15], "O32": [5.23, 4.41, 6.78], "O33": [-0.23, 8.17, 2.68], "O38": [2.28, 7.07, 9.17], "O49": [2.22, 8.81, 6.88], "O51": [8.47, 1.63, 9.15], "O58": [3.2, -0.91, 8.9], "O59": [7.25, 11.19, 7.47], "O66": [5.09, 9.96, 7.68], "O67": [6.49, 6.23, 4.86], "O70": [1.79, 4.4, 9.56], "O75": [2.42, 3.2, 3.72], "Ta81": [4.72, 5.51, 5.4], "Ta86": [1.41, 4.85, 4.32], "Ta90": [1.7, 8.09, 2.23], "Ta99": [4.1, 3.16, 2.61], "Yb105": [3.98, 7.92, 8.04]}}]}